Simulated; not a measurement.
{"formula": "Cs2TlRuOF5", "space_group": "I4mm", "property": "band gap", "method": {"name": "HSE06, without phonons or spin–orbit coupling", "program": "dft", "known_error": "In our one test on a magnet of a 4d or 5d metal HSE06's gap was about 2 eV wider than the measured one, and in 44 magnetic insulators of 3d metals it missed by 0.7 eV on average."}, "notes": ["Whether the gap is direct is judged in the zone of the magnetic cell, which is twice as large as the crystal's primitive cell and folds its bands.", "Excitations within a partly filled d shell can absorb light far below this gap.", "Spin–orbit coupling, which is left out, may change this gap.", "The remaining notes are on the crystal's structure and ground state.", "The magnetic orders were compared without spin–orbit coupling, which is strong on Ru, and can change which is lowest.", "r²SCAN can choose the wrong magnetic order, or give one to a crystal that really has none."], "structure": {"cell": {"a": 6.584, "c": 9.148}, "sites": [["Cs", "4b", 0, 0.5, 0], ["Tl", "2a", 0, 0, 0.2451], ["Ru", "2a", 0, 0, 0.7625], ["O", "2a", 0, 0, 0.9568], ["F", "2a", 0, 0, 0.5391], ["F", "8c", 0.215, 0.215, 0.7501]], "relaxed_in": "r²SCAN", "starting_structure": "a calculated one from the Open Quantum Materials Database"}, "values": {"band_gap_eV": 3.3, "gap_type": "indirect, but nearly direct", "least_direct_gap_eV": 3.32, "band_gap_with_spin_orbit_eV": null}, "ground_state": {"method": "r²SCAN", "program": "dft", "energy_above_hull_meV_per_atom": 16, "band_gap_eV": 1.57, "band_gap_with_spin_orbit_eV": 1.47, "magnetic_order": "antiferromagnetic"}, "notes_on_the_results": {"notes": ["HSE06 with spin–orbit coupling isn't set up here for magnets. The change that the coupling makes in r²SCAN would leave a gap of 3.20 eV, but what it does to this partly filled shell there needn't hold in HSE06."]}, "run_times": {"this_property": ["HSE06 single point with band energies (20 atoms, 32 k-points, bands at 3 k-points, spin-polarised): 80 s on 16 vCPUs (Intel Xeon)."]}}